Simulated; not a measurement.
{"material": "amorphous B₁O₁.₀₉N₀.₂₇ on GaN", "family": "amorphous insulators on GaN and silicon carbide", "design": {"channel": "GaN", "host": "B", "guest": null, "share": 0.2, "nitrogen": 0.2}, "what": "one periodic stack of amorphous B₁O₁.₀₉N₀.₂₇ and GaN(0001), with two interfaces", "formula": "Ga120B60H18N138O72", "method": "Quenched from the melt with the learned potential PET-MAD, and partly relaxed in r²SCAN with the channel's inner planes held. The barriers use this stack's line-up, HSE06 edges for the channel, and dielectric-dependent PBE0 edges for the vibrating glass. The channel is two mirrored halves, whose backs are capped with hydrogen and face each other across a gap.", "check_against_measurements": {"summary": "Barriers for holes were compared with 18 photoemission values from three groups, mostly of simple oxides on GaN. A change of insulator within one group's values was 0.63 eV off, against 1.03 eV for predicting no change, but among the metal oxides alone it was hardly better than predicting no change. Barriers for electrons failed the same check (1.6 eV off, no better than no change), and oxynitrides, the interface's own dipole and the other properties are unchecked.", "properties": {"barrier for holes": {"bar": "missed, with an error in a change of 0.63 eV, where 0.5 was allowed and predicting no change gives 1.03", "least_change_taken_as_resolved": "0.65 eV"}}, "failed": {"barrier for electrons": "an error in a change of 1.63 eV, against a bar of 0.50 and 1.60 for predicting no change"}}, "known_limit": "Against 12 measured cases on GaN and SiC, ten of this method's conduction edges were within about 0.8 eV, as often high as low. MgO's was about 3 eV too low, and that of an oxide of Al and Ti 1.5 eV too high. So a change in the barrier for electrons between insulators was no better than predicting none.", "caveats": ["By our own rule, a cell is partly crystallised if its cations' strongest Bragg peak is over half a perfect crystal's. Glassy ones have 0.15 to 0.4 of it, and some lie between.", "The hybrid's gaps of these glasses can miss those of real films by about 2 eV either way. Silica's is 9.9 eV against a measured 8.9 (Afanas'ev and Stesmans, 2000), and MgO's barriers on GaN are 2.3 eV for holes and 0.1 for electrons, against a measured 1.2 and 2.8 (Supardan and colleagues, 2019)."], "quench_ps": 13.8, "partly_crystallised": false, "strongest_bragg_peak_of_the_cations": 0.115, "barriers_ev": {"electrons": 4.025, "holes": 1.191}, "r2scan_gap_at_one_k_point_ev": 1.52, "largest_force_left_ev_angstrom": 0.346, "structure_from_learned_potential": {"lattice_angstrom": [[9.567, 5.524, 0.0], [-9.567, 5.524, 0.0], [0.0, 0.0, 48.038]], "sites_fractional": [["Ga", 0.9955, 0.4964, 0.5837], ["Ga", 0.169, 0.8317, 0.5852], ["Ga", 0.9979, 0.9942, 0.5845], ["Ga", 0.1543, 0.3157, 0.5878], ["Ga", 0.3328, 0.6621, 0.5783], ["Ga", 0.3271, 0.1608, 0.5821], ["Ga", 0.5113, 0.4954, 0.5865], ["Ga", 0.655, 0.8319, 0.584], ["Ga", 0.4994, 0.0008, 0.5841], ["Ga", 0.6638, 0.3429, 0.5817], ["Ga", 0.8375, 0.6713, 0.5837], ["Ga", 0.8301, 0.1657, 0.5772], ["N", 0.1645, 0.6614, 0.571], ["N", 0.3341, 0.998, 0.5706], ["N", 0.1608, 0.1609, 0.5703], ["N", 0.3327, 0.491, 0.5743], ["N", 0.4927, 0.833, 0.5686], ["N", 0.49, 0.3274, 0.5688], ["N", 0.6649, 0.667, 0.5717], ["N", 0.8267, 0.9961, 0.5704], ["N", 0.6661, 0.1739, 0.5705], ["N", 0.8358, 0.5045, 0.5699], ["N", 0.0067, 0.8349, 0.5698], ["N", 0.9999, 0.3317, 0.5704], ["Ga", 0.1654, 0.6669, 0.5296], ["Ga", 0.3331, 0.9995, 0.53], ["Ga", 0.1657, 0.166, 0.53], ["Ga", 0.3335, 0.4966, 0.5308], ["Ga", 0.5002, 0.8344, 0.5286], ["Ga", 0.4981, 0.3328, 0.529], ["Ga", 0.6661, 0.6661, 0.5305], ["Ga", 0.833, 0.998, 0.5294], ["Ga", 0.6652, 0.1676, 0.5291], ["Ga", 0.8342, 0.5013, 0.5295], ["Ga", 0.0015, 0.8339, 0.5299], ["Ga", 0.0021, 0.3348, 0.5294], ["N", 0.0, 0.5, 0.5167], ["N", 0.1667, 0.8333, 0.5167], ["N", 0.0, 0.0, 0.5167], ["N", 0.1667, 0.3333, 0.5167], ["N", 0.3333, 0.6667, 0.5167], ["N", 0.3333, 0.1667, 0.5167], ["N", 0.5, 0.5, 0.5167], ["N", 0.6667, 0.8333, 0.5167], ["N", 0.5, 0.0, 0.5167], ["N", 0.6667, 0.3333, 0.5167], ["N", 0.8333, 0.6667, 0.5167], ["N", 0.8333, 0.1667, 0.5167], ["Ga", 0.0, 0.5, 0.4759], ["Ga", 0.1667, 0.8333, 0.4759], ["Ga", 0.0, 0.0, 0.4759], ["Ga", 0.1667, 0.3333, 0.4759], ["Ga", 0.3333, 0.6667, 0.4759], ["Ga", 0.3333, 0.1667, 0.4759], ["Ga", 0.5, 0.5, 0.4759], ["Ga", 0.6667, 0.8333, 0.4759], ["Ga", 0.5, 0.0, 0.4759], ["Ga", 0.6667, 0.3333, 0.4759], ["Ga", 0.8333, 0.6667, 0.4759], ["Ga", 0.8333, 0.1667, 0.4759], ["N", 0.1667, 0.6667, 0.4626], ["N", 0.3333, 1.0, 0.4626], ["N", 0.1667, 0.1667, 0.4626], ["N", 0.3333, 0.5, 0.4626], ["N", 0.5, 0.8333, 0.4626], ["N", 0.5, 0.3333, 0.4626], ["N", 0.6667, 0.6667, 0.4626], ["N", 0.8333, 1.0, 0.4626], ["N", 0.6667, 0.1667, 0.4626], ["N", 0.8333, 0.5, 0.4626], ["N", 0.0, 0.8333, 0.4626], ["N", 1.0, 0.3333, 0.4626], ["Ga", 0.1667, 0.6667, 0.4219], ["Ga", 0.3333, 1.0, 0.4219], ["Ga", 0.1667, 0.1667, 0.4219], ["Ga", 0.3333, 0.5, 0.4219], ["Ga", 0.5, 0.8333, 0.4219], ["Ga", 0.5, 0.3333, 0.4219], ["Ga", 0.6667, 0.6667, 0.4219], ["Ga", 0.8333, 1.0, 0.4219], ["Ga", 0.6667, 0.1667, 0.4219], ["Ga", 0.8333, 0.5, 0.4219], ["Ga", 0.0, 0.8333, 0.4219], ["Ga", 1.0, 0.3333, 0.4219], ["N", 0.0, 0.5, 0.4085], ["N", 0.1667, 0.8333, 0.4085], ["N", 0.0, 0.0, 0.4085], ["N", 0.1667, 0.3333, 0.4085], ["N", 0.3333, 0.6667, 0.4085], ["N", 0.3333, 0.1667, 0.4085], ["N", 0.5, 0.5, 0.4085], ["N", 0.6667, 0.8333, 0.4085], ["N", 0.5, 0.0, 0.4085], ["N", 0.6667, 0.3333, 0.4085], ["N", 0.8333, 0.6667, 0.4085], ["N", 0.8333, 0.1667, 0.4085], ["Ga", 0.0, 0.5, 0.3678], ["Ga", 0.1667, 0.8333, 0.3678], ["Ga", 0.0, 0.0, 0.3678], ["Ga", 0.1667, 0.3333, 0.3678], ["Ga", 0.3333, 0.6667, 0.3678], ["Ga", 0.3333, 0.1667, 0.3678], ["Ga", 0.5, 0.5, 0.3678], ["Ga", 0.6667, 0.8333, 0.3678], ["Ga", 0.5, 0.0, 0.3678], ["Ga", 0.6667, 0.3333, 0.3678], ["Ga", 0.8333, 0.6667, 0.3678], ["Ga", 0.8333, 0.1667, 0.3678], ["N", 0.1667, 0.6667, 0.3545], ["N", 0.3333, 1.0, 0.3545], ["N", 0.1667, 0.1667, 0.3545], ["N", 0.3333, 0.5, 0.3545], ["N", 0.5, 0.8333, 0.3545], ["N", 0.5, 0.3333, 0.3545], ["N", 0.6667, 0.6667, 0.3545], ["N", 0.8333, 1.0, 0.3545], ["N", 0.6667, 0.1667, 0.3545], ["N", 0.8333, 0.5, 0.3545], ["N", 0.0, 0.8333, 0.3545], ["N", 1.0, 0.3333, 0.3545], ["H", 0.3333, 1.0, 0.3333], ["H", 0.1667, 0.1667, 0.3333], ["H", 0.3333, 0.5, 0.3333], ["H", 0.5, 0.8333, 0.3333], ["H", 0.6667, 0.6667, 0.3333], ["H", 0.6667, 0.1667, 0.3333], ["H", 0.8333, 0.5, 0.3333], ["H", 0.0, 0.8333, 0.3333], ["H", 1.0, 0.3333, 0.3333], ["Ga", 0.9862, 0.491, 0.0009], ["Ga", 0.1783, 0.8349, 0.0017], ["Ga", 0.0016, 0.9913, 0.9964], ["Ga", 0.1558, 0.3235, 0.9983], ["Ga", 0.3274, 0.6581, 0.0007], ["Ga", 0.3376, 0.1648, 0.0021], ["Ga", 0.4968, 0.4952, 0.9988], ["Ga", 0.6632, 0.8375, 0.0005], ["Ga", 0.4759, 0.9833, 1.0], ["Ga", 0.6608, 0.3324, 0.0026], ["Ga", 0.833, 0.6667, 0.0028], ["Ga", 0.8299, 0.1593, 0.0027], ["N", 0.1577, 0.6571, 0.0129], ["N", 0.3291, 0.0001, 0.0177], ["N", 0.1648, 0.1605, 0.0115], ["N", 0.3264, 0.4903, 0.012], ["N", 0.4929, 0.8273, 0.014], ["N", 0.4982, 0.3338, 0.0149], ["N", 0.6612, 0.6676, 0.0126], ["N", 0.8375, 0.9958, 0.0135], ["N", 0.6563, 0.157, 0.0107], ["N", 0.8267, 0.4972, 0.0153], ["N", 0.0067, 0.8321, 0.0134], ["N", 0.9941, 0.3288, 0.014], ["Ga", 0.1654, 0.6657, 0.054], ["Ga", 0.333, 0.0002, 0.0563], ["Ga", 0.1658, 0.1652, 0.053], ["Ga", 0.3325, 0.4982, 0.0533], ["Ga", 0.4992, 0.8328, 0.0543], ["Ga", 0.4995, 0.3337, 0.0548], ["Ga", 0.6651, 0.6666, 0.0537], ["Ga", 0.8348, 0.9986, 0.054], ["Ga", 0.6645, 0.1648, 0.0536], ["Ga", 0.8332, 0.5001, 0.0551], ["Ga", 0.002, 0.8347, 0.0539], ["Ga", 0.0005, 0.3334, 0.0543], ["N", 0.0, 0.5, 0.0674], ["N", 0.1667, 0.8333, 0.0674], ["N", 0.0, 0.0, 0.0674], ["N", 0.1667, 0.3333, 0.0674], ["N", 0.3333, 0.6667, 0.0674], ["N", 0.3333, 0.1667, 0.0674], ["N", 0.5, 0.5, 0.0674], ["N", 0.6667, 0.8333, 0.0674], ["N", 0.5, 0.0, 0.0674], ["N", 0.6667, 0.3333, 0.0674], ["N", 0.8333, 0.6667, 0.0674], ["N", 0.8333, 0.1667, 0.0674], ["Ga", 0.0, 0.5, 0.1081], ["Ga", 0.1667, 0.8333, 0.1081], ["Ga", 0.0, 0.0, 0.1081], ["Ga", 0.1667, 0.3333, 0.1081], ["Ga", 0.3333, 0.6667, 0.1081], ["Ga", 0.3333, 0.1667, 0.1081], ["Ga", 0.5, 0.5, 0.1081], ["Ga", 0.6667, 0.8333, 0.1081], ["Ga", 0.5, 0.0, 0.1081], ["Ga", 0.6667, 0.3333, 0.1081], ["Ga", 0.8333, 0.6667, 0.1081], ["Ga", 0.8333, 0.1667, 0.1081], ["N", 0.1667, 0.6667, 0.1215], ["N", 0.3333, 1.0, 0.1215], ["N", 0.1667, 0.1667, 0.1215], ["N", 0.3333, 0.5, 0.1215], ["N", 0.5, 0.8333, 0.1215], ["N", 0.5, 0.3333, 0.1215], ["N", 0.6667, 0.6667, 0.1215], ["N", 0.8333, 1.0, 0.1215], ["N", 0.6667, 0.1667, 0.1215], ["N", 0.8333, 0.5, 0.1215], ["N", 0.0, 0.8333, 0.1215], ["N", 1.0, 0.3333, 0.1215], ["Ga", 0.1667, 0.6667, 0.1622], ["Ga", 0.3333, 1.0, 0.1622], ["Ga", 0.1667, 0.1667, 0.1622], ["Ga", 0.3333, 0.5, 0.1622], ["Ga", 0.5, 0.8333, 0.1622], ["Ga", 0.5, 0.3333, 0.1622], ["Ga", 0.6667, 0.6667, 0.1622], ["Ga", 0.8333, 1.0, 0.1622], ["Ga", 0.6667, 0.1667, 0.1622], ["Ga", 0.8333, 0.5, 0.1622], ["Ga", 0.0, 0.8333, 0.1622], ["Ga", 1.0, 0.3333, 0.1622], ["N", 0.0, 0.5, 0.1755], ["N", 0.1667, 0.8333, 0.1755], ["N", 0.0, 0.0, 0.1755], ["N", 0.1667, 0.3333, 0.1755], ["N", 0.3333, 0.6667, 0.1755], ["N", 0.3333, 0.1667, 0.1755], ["N", 0.5, 0.5, 0.1755], ["N", 0.6667, 0.8333, 0.1755], ["N", 0.5, 0.0, 0.1755], ["N", 0.6667, 0.3333, 0.1755], ["N", 0.8333, 0.6667, 0.1755], ["N", 0.8333, 0.1667, 0.1755], ["Ga", 0.0, 0.5, 0.2163], ["Ga", 0.1667, 0.8333, 0.2163], ["Ga", 0.0, 0.0, 0.2163], ["Ga", 0.1667, 0.3333, 0.2163], ["Ga", 0.3333, 0.6667, 0.2163], ["Ga", 0.3333, 0.1667, 0.2163], ["Ga", 0.5, 0.5, 0.2163], ["Ga", 0.6667, 0.8333, 0.2163], ["Ga", 0.5, 0.0, 0.2163], ["Ga", 0.6667, 0.3333, 0.2163], ["Ga", 0.8333, 0.6667, 0.2163], ["Ga", 0.8333, 0.1667, 0.2163], ["N", 0.1667, 0.6667, 0.2296], ["N", 0.3333, 1.0, 0.2296], ["N", 0.1667, 0.1667, 0.2296], ["N", 0.3333, 0.5, 0.2296], ["N", 0.5, 0.8333, 0.2296], ["N", 0.5, 0.3333, 0.2296], ["N", 0.6667, 0.6667, 0.2296], ["N", 0.8333, 1.0, 0.2296], ["N", 0.6667, 0.1667, 0.2296], ["N", 0.8333, 0.5, 0.2296], ["N", 0.0, 0.8333, 0.2296], ["N", 1.0, 0.3333, 0.2296], ["H", 0.3333, 1.0, 0.2508], ["H", 0.1667, 0.1667, 0.2508], ["H", 0.3333, 0.5, 0.2508], ["H", 0.5, 0.8333, 0.2508], ["H", 0.6667, 0.6667, 0.2508], ["H", 0.6667, 0.1667, 0.2508], ["H", 0.8333, 0.5, 0.2508], ["H", 0.0, 0.8333, 0.2508], ["H", 1.0, 0.3333, 0.2508], ["N", 0.1841, 0.1517, 0.9328], ["O", 0.0668, 0.4578, 0.7627], ["B", 0.9405, 0.3654, 0.7738], ["B", 0.637, 0.3871, 0.6398], ["B", 0.3632, 0.5795, 0.7446], ["O", 0.5596, 0.0276, 0.6199], ["O", 0.5041, 0.2672, 0.7222], ["B", 0.2474, 0.2628, 0.7284], ["O", 0.6065, 0.159, 0.8561], ["B", 0.593, 0.9423, 0.6342], ["B", 0.7383, 0.0156, 0.9496], ["O", 0.255, 0.5887, 0.7329], ["B", 0.9087, 0.4369, 0.6435], ["O", 0.3093, 0.446, 0.6319], ["B", 0.7996, 0.3895, 0.9504], ["O", 0.6787, 0.3856, 0.963], ["O", 0.484, 0.2463, 0.8307], ["O", 0.8294, 0.8062, 0.8761], ["O", 0.8954, 0.7968, 0.7811], ["B", 0.3043, 0.7698, 0.9515], ["O", 0.416, 0.5205, 0.6761], ["B", 0.2919, 0.1327, 0.92], ["B", 0.2829, 0.3651, 0.7749], ["B", 0.1899, 0.8249, 0.6479], ["O", 0.8407, 0.6758, 0.9655], ["O", 0.2631, 0.7649, 0.9247], ["B", 0.1265, 0.4051, 0.8567], ["O", 0.9234, 0.9478, 0.8364], ["B", 0.2885, 0.4321, 0.6879], ["O", 0.0556, 0.4755, 0.8521], ["N", 0.9625, 0.9829, 0.6229], ["N", 0.1022, 0.2857, 0.9604], ["N", 0.3227, 0.6124, 0.8988], ["B", 0.9014, 0.0535, 0.6887], ["O", 0.6667, 0.6301, 0.71], ["O", 0.2873, 0.3817, 0.7136], ["O", 0.2947, 0.3237, 0.8007], ["B", 0.0475, 0.4005, 0.6863], ["O", 0.978, 0.0866, 0.7139], ["N", 0.3011, 0.4109, 0.9253], ["O", 0.9525, 0.104, 0.6639], ["B", 0.2499, 0.9117, 0.6956], ["O", 0.9176, 0.4318, 0.9647], ["B", 0.498, 0.0171, 0.7106], ["B", 0.4633, 0.6894, 0.9097], ["O", 0.4887, 0.6511, 0.7318], ["N", 0.3673, 0.0144, 0.7124], ["B", 0.8738, 0.1034, 0.7743], ["O", 0.0786, 0.0013, 0.7971], ["O", 0.1546, 0.3567, 0.8328], ["B", 0.0335, 0.8991, 0.7775], ["O", 0.3504, 0.3439, 0.8485], ["O", 0.6244, 0.968, 0.6618], ["B", 0.1742, 0.3621, 0.6436], ["N", 0.7664, 0.4076, 0.6504], ["O", 0.5166, 0.6325, 0.9274], ["B", 0.1979, 0.2824, 0.9394], ["B", 0.4616, 0.3234, 0.8499], ["B", 0.6309, 0.943, 0.6892], ["N", 0.4928, 0.4557, 0.9606], ["O", 0.0399, 0.4062, 0.7149], ["N", 0.3271, 0.8926, 0.9683], ["O", 0.8282, 0.7012, 0.834], ["O", 0.8188, 0.2581, 0.8822], ["B", 0.6402, 0.7443, 0.6376], ["B", 0.9978, 0.111, 0.6368], ["O", 0.3861, 0.2195, 0.9013], ["O", 0.7743, 0.471, 0.8266], ["B", 0.5102, 0.3405, 0.8981], ["O", 0.8688, 0.6656, 0.6855], ["N", 0.7617, 0.9727, 0.7008], ["B", 0.2584, 0.4616, 0.9015], ["O", 0.512, 0.9042, 0.705], ["B", 0.8648, 0.8204, 0.8488], ["B", 0.1196, 0.4824, 0.7366], ["B", 0.8711, 0.8391, 0.6318], ["N", 0.5087, 0.3076, 0.6549], ["B", 0.6083, 0.6467, 0.7338], ["B", 0.0373, 0.5681, 0.8676], ["B", 0.8801, 0.7887, 0.9495], ["O", 0.737, 0.3823, 0.7031], ["O", 0.8789, 0.2258, 0.7688], ["N", 0.8909, 0.7374, 0.7332], ["B", 0.4331, 0.5015, 0.9382], ["N", 0.1609, 0.3925, 0.6725], ["O", 0.6361, 0.4336, 0.6123], ["B", 0.3397, 0.0165, 0.9539], ["B", 0.8532, 0.5954, 0.8397], ["B", 0.4067, 0.2232, 0.6387], ["B", 0.6528, 0.9498, 0.8992], ["B", 0.0496, 0.019, 0.9337], ["B", 0.5831, 0.4163, 0.948], ["O", 0.5441, 0.8214, 0.9008], ["B", 0.3763, 0.1464, 0.718], ["O", 0.7304, 0.0287, 0.9216], ["O", 0.882, 0.426, 0.7891], ["N", 0.1058, 0.8259, 0.7047], ["O", 0.6218, 0.1434, 0.7124], ["O", 0.8286, 0.7565, 0.9229], ["B", 0.7062, 0.1464, 0.8702], ["O", 0.5529, 0.3866, 0.8718], ["N", 0.9397, 0.4069, 0.6717], ["B", 0.8513, 0.2864, 0.9097], ["O", 0.2267, 0.8365, 0.621], ["O", 0.8412, 0.1466, 0.9623], ["O", 0.4012, 0.1416, 0.9677], ["O", 0.991, 0.4757, 0.6212], ["N", 0.0839, 0.2517, 0.6253], ["B", 0.7795, 0.3791, 0.8085], ["O", 0.9607, 0.2812, 0.9217], ["O", 0.1104, 0.8986, 0.755], ["B", 0.8179, 0.7305, 0.7584], ["O", 0.0024, 0.9753, 0.9068], ["O", 0.8188, 0.0013, 0.7538], ["B", 0.8057, 0.6737, 0.7091], ["N", 0.5998, 0.827, 0.6215], ["O", 0.9091, 0.0757, 0.7995], ["O", 0.2938, 0.0123, 0.9274], ["N", 0.9762, 0.9365, 0.9574], ["B", 0.6206, 0.2664, 0.7126], ["O", 0.6585, 0.9037, 0.9648], ["O", 0.0578, 0.7307, 0.657], ["O", 0.6812, 0.0136, 0.874], ["O", 0.2575, 0.1543, 0.7175], ["B", 0.8047, 0.3934, 0.6787], ["O", 0.2843, 0.9074, 0.6682], ["B", 0.9676, 0.0028, 0.8106], ["B", 0.0105, 0.739, 0.6826], ["O", 0.1622, 0.3776, 0.8823], ["B", 0.0415, 0.8229, 0.7315], ["O", 0.3109, 0.1486, 0.6211], ["O", 0.6782, 0.2421, 0.8105], ["O", 0.2145, 0.2597, 0.7558], ["O", 0.3167, 0.6648, 0.9628], ["B", 0.9723, 0.2495, 0.9486], ["B", 0.5891, 0.2157, 0.8327], ["B", 0.426, 0.5221, 0.6481], ["O", 0.953, 0.6175, 0.8589], ["O", 0.1035, 0.6219, 0.8923], ["O", 0.8695, 0.7287, 0.6194], ["O", 0.551, 0.5981, 0.6344], ["B", 0.2301, 0.6665, 0.9045], ["O", 0.7639, 0.8026, 0.6516], ["O", 0.3488, 0.5031, 0.7683], ["B", 0.8879, 0.8469, 0.9015], ["B", 0.8442, 0.0174, 0.7263], ["B", 0.2672, 0.3406, 0.8273], ["O", 0.7748, 0.3302, 0.9248], ["O", 0.676, 0.669, 0.759], ["O", 0.5929, 0.4136, 0.9198]]}, "structure_after_r2scan": {"lattice_angstrom": [[9.567, 5.524, 0.0], [-9.567, 5.524, 0.0], [0.0, 0.0, 48.038]], "sites_fractional": [["Ga", 0.9964, 0.4945, 0.5829], ["Ga", 0.1793, 0.8329, 0.5843], ["Ga", 0.0008, 0.9977, 0.5849], ["Ga", 0.1549, 0.3182, 0.5881], ["Ga", 0.3324, 0.6658, 0.5802], ["Ga", 0.3288, 0.1614, 0.5824], ["Ga", 0.5054, 0.494, 0.5844], ["Ga", 0.659, 0.8273, 0.5862], ["Ga", 0.5062, 0.0024, 0.585], ["Ga", 0.6658, 0.3474, 0.5813], ["Ga", 0.8388, 0.6721, 0.5849], ["Ga", 0.8129, 0.155, 0.5825], ["N", 0.1648, 0.6605, 0.5699], ["N", 0.3406, 0.0019, 0.5702], ["N", 0.1644, 0.1642, 0.5704], ["N", 0.3302, 0.4934, 0.5739], ["N", 0.4974, 0.8325, 0.5703], ["N", 0.4902, 0.3285, 0.5687], ["N", 0.6647, 0.6645, 0.5716], ["N", 0.8267, 0.9942, 0.5712], ["N", 0.6625, 0.1786, 0.5691], ["N", 0.8388, 0.5079, 0.5697], ["N", 0.0125, 0.837, 0.5707], ["N", 0.9917, 0.3223, 0.5718], ["Ga", 0.1657, 0.6665, 0.5294], ["Ga", 0.3346, 0.0004, 0.53], ["Ga", 0.1659, 0.1663, 0.5303], ["Ga", 0.3325, 0.4974, 0.5309], ["Ga", 0.5009, 0.8344, 0.5298], ["Ga", 0.4982, 0.3324, 0.529], ["Ga", 0.6667, 0.6668, 0.5306], ["Ga", 0.8328, 0.9989, 0.5305], ["Ga", 0.666, 0.1683, 0.5292], ["Ga", 0.8347, 0.5019, 0.5296], ["Ga", 0.0023, 0.8343, 0.5305], ["Ga", 0.9992, 0.3313, 0.5308], ["N", 0.0, 0.5, 0.5167], ["N", 0.1667, 0.8333, 0.5167], ["N", 0.0, 0.0, 0.5167], ["N", 0.1667, 0.3333, 0.5167], ["N", 0.3333, 0.6667, 0.5167], ["N", 0.3333, 0.1667, 0.5167], ["N", 0.5, 0.5, 0.5167], ["N", 0.6667, 0.8333, 0.5167], ["N", 0.5, 0.0, 0.5167], ["N", 0.6667, 0.3333, 0.5167], ["N", 0.8333, 0.6667, 0.5167], ["N", 0.8333, 0.1667, 0.5167], ["Ga", 0.0, 0.5, 0.4759], ["Ga", 0.1667, 0.8333, 0.4759], ["Ga", 0.0, 0.0, 0.4759], ["Ga", 0.1667, 0.3333, 0.4759], ["Ga", 0.3333, 0.6667, 0.4759], ["Ga", 0.3333, 0.1667, 0.4759], ["Ga", 0.5, 0.5, 0.4759], ["Ga", 0.6667, 0.8333, 0.4759], ["Ga", 0.5, 0.0, 0.4759], ["Ga", 0.6667, 0.3333, 0.4759], ["Ga", 0.8333, 0.6667, 0.4759], ["Ga", 0.8333, 0.1667, 0.4759], ["N", 0.1667, 0.6667, 0.4626], ["N", 0.3333, 1.0, 0.4626], ["N", 0.1667, 0.1667, 0.4626], ["N", 0.3333, 0.5, 0.4626], ["N", 0.5, 0.8333, 0.4626], ["N", 0.5, 0.3333, 0.4626], ["N", 0.6667, 0.6667, 0.4626], ["N", 0.8333, 1.0, 0.4626], ["N", 0.6667, 0.1667, 0.4626], ["N", 0.8333, 0.5, 0.4626], ["N", 0.0, 0.8333, 0.4626], ["N", 1.0, 0.3333, 0.4626], ["Ga", 0.1667, 0.6667, 0.4219], ["Ga", 0.3333, 1.0, 0.4219], ["Ga", 0.1667, 0.1667, 0.4219], ["Ga", 0.3333, 0.5, 0.4219], ["Ga", 0.5, 0.8333, 0.4219], ["Ga", 0.5, 0.3333, 0.4219], ["Ga", 0.6667, 0.6667, 0.4219], ["Ga", 0.8333, 1.0, 0.4219], ["Ga", 0.6667, 0.1667, 0.4219], ["Ga", 0.8333, 0.5, 0.4219], ["Ga", 0.0, 0.8333, 0.4219], ["Ga", 1.0, 0.3333, 0.4219], ["N", 0.0, 0.5, 0.4085], ["N", 0.1667, 0.8333, 0.4085], ["N", 0.0, 0.0, 0.4085], ["N", 0.1667, 0.3333, 0.4085], ["N", 0.3333, 0.6667, 0.4085], ["N", 0.3333, 0.1667, 0.4085], ["N", 0.5, 0.5, 0.4085], ["N", 0.6667, 0.8333, 0.4085], ["N", 0.5, 0.0, 0.4085], ["N", 0.6667, 0.3333, 0.4085], ["N", 0.8333, 0.6667, 0.4085], ["N", 0.8333, 0.1667, 0.4085], ["Ga", 0.0, 0.5, 0.3678], ["Ga", 0.1667, 0.8333, 0.3678], ["Ga", 0.0, 0.0, 0.3678], ["Ga", 0.1667, 0.3333, 0.3678], ["Ga", 0.3333, 0.6667, 0.3678], ["Ga", 0.3333, 0.1667, 0.3678], ["Ga", 0.5, 0.5, 0.3678], ["Ga", 0.6667, 0.8333, 0.3678], ["Ga", 0.5, 0.0, 0.3678], ["Ga", 0.6667, 0.3333, 0.3678], ["Ga", 0.8333, 0.6667, 0.3678], ["Ga", 0.8333, 0.1667, 0.3678], ["N", 0.1667, 0.6667, 0.3545], ["N", 0.3333, 1.0, 0.3545], ["N", 0.1667, 0.1667, 0.3545], ["N", 0.3333, 0.5, 0.3545], ["N", 0.5, 0.8333, 0.3545], ["N", 0.5, 0.3333, 0.3545], ["N", 0.6667, 0.6667, 0.3545], ["N", 0.8333, 1.0, 0.3545], ["N", 0.6667, 0.1667, 0.3545], ["N", 0.8333, 0.5, 0.3545], ["N", 0.0, 0.8333, 0.3545], ["N", 1.0, 0.3333, 0.3545], ["H", 0.3333, 1.0, 0.3333], ["H", 0.1667, 0.1667, 0.3333], ["H", 0.3333, 0.5, 0.3333], ["H", 0.5, 0.8333, 0.3333], ["H", 0.6667, 0.6667, 0.3333], ["H", 0.6667, 0.1667, 0.3333], ["H", 0.8333, 0.5, 0.3333], ["H", 0.0, 0.8333, 0.3333], ["H", 1.0, 0.3333, 0.3333], ["Ga", 0.9911, 0.4969, 0.0005], ["Ga", 0.1807, 0.8397, 0.0016], ["Ga", 0.0071, 0.9974, 0.9961], ["Ga", 0.1605, 0.3281, 0.9981], ["Ga", 0.3316, 0.6632, 0.0005], ["Ga", 0.3422, 0.1685, 0.0022], ["Ga", 0.5016, 0.5017, 0.9983], ["Ga", 0.668, 0.8436, 0.0003], ["Ga", 0.4792, 0.9877, 0.9997], ["Ga", 0.6639, 0.3373, 0.0017], ["Ga", 0.8354, 0.6731, 0.0011], ["Ga", 0.8347, 0.1645, 0.0027], ["N", 0.1619, 0.6625, 0.0129], ["N", 0.3324, 0.0032, 0.0179], ["N", 0.1698, 0.1653, 0.0117], ["N", 0.3305, 0.4952, 0.0119], ["N", 0.497, 0.8322, 0.0139], ["N", 0.5024, 0.3394, 0.0146], ["N", 0.6651, 0.6731, 0.0127], ["N", 0.8424, 0.0011, 0.0135], ["N", 0.6607, 0.1625, 0.0106], ["N", 0.8301, 0.5034, 0.0146], ["N", 0.0088, 0.8358, 0.0131], ["N", 0.9985, 0.334, 0.0138], ["Ga", 0.1658, 0.6662, 0.0539], ["Ga", 0.3331, 0.0004, 0.0564], ["Ga", 0.1663, 0.1656, 0.053], ["Ga", 0.333, 0.4987, 0.0531], ["Ga", 0.4997, 0.8333, 0.0541], ["Ga", 0.5001, 0.3345, 0.0546], ["Ga", 0.6658, 0.6673, 0.0535], ["Ga", 0.8353, 0.9991, 0.0539], ["Ga", 0.6648, 0.1654, 0.0534], ["Ga", 0.8334, 0.5012, 0.0546], ["Ga", 0.0019, 0.8347, 0.0536], ["Ga", 0.001, 0.3341, 0.0542], ["N", 0.0, 0.5, 0.0674], ["N", 0.1667, 0.8333, 0.0674], ["N", 0.0, 0.0, 0.0674], ["N", 0.1667, 0.3333, 0.0674], ["N", 0.3333, 0.6667, 0.0674], ["N", 0.3333, 0.1667, 0.0674], ["N", 0.5, 0.5, 0.0674], ["N", 0.6667, 0.8333, 0.0674], ["N", 0.5, 0.0, 0.0674], ["N", 0.6667, 0.3333, 0.0674], ["N", 0.8333, 0.6667, 0.0674], ["N", 0.8333, 0.1667, 0.0674], ["Ga", 0.0, 0.5, 0.1081], ["Ga", 0.1667, 0.8333, 0.1081], ["Ga", 0.0, 0.0, 0.1081], ["Ga", 0.1667, 0.3333, 0.1081], ["Ga", 0.3333, 0.6667, 0.1081], ["Ga", 0.3333, 0.1667, 0.1081], ["Ga", 0.5, 0.5, 0.1081], ["Ga", 0.6667, 0.8333, 0.1081], ["Ga", 0.5, 0.0, 0.1081], ["Ga", 0.6667, 0.3333, 0.1081], ["Ga", 0.8333, 0.6667, 0.1081], ["Ga", 0.8333, 0.1667, 0.1081], ["N", 0.1667, 0.6667, 0.1215], ["N", 0.3333, 1.0, 0.1215], ["N", 0.1667, 0.1667, 0.1215], ["N", 0.3333, 0.5, 0.1215], ["N", 0.5, 0.8333, 0.1215], ["N", 0.5, 0.3333, 0.1215], ["N", 0.6667, 0.6667, 0.1215], ["N", 0.8333, 1.0, 0.1215], ["N", 0.6667, 0.1667, 0.1215], ["N", 0.8333, 0.5, 0.1215], ["N", 0.0, 0.8333, 0.1215], ["N", 1.0, 0.3333, 0.1215], ["Ga", 0.1667, 0.6667, 0.1622], ["Ga", 0.3333, 1.0, 0.1622], ["Ga", 0.1667, 0.1667, 0.1622], ["Ga", 0.3333, 0.5, 0.1622], ["Ga", 0.5, 0.8333, 0.1622], ["Ga", 0.5, 0.3333, 0.1622], ["Ga", 0.6667, 0.6667, 0.1622], ["Ga", 0.8333, 1.0, 0.1622], ["Ga", 0.6667, 0.1667, 0.1622], ["Ga", 0.8333, 0.5, 0.1622], ["Ga", 0.0, 0.8333, 0.1622], ["Ga", 1.0, 0.3333, 0.1622], ["N", 0.0, 0.5, 0.1755], ["N", 0.1667, 0.8333, 0.1755], ["N", 0.0, 0.0, 0.1755], ["N", 0.1667, 0.3333, 0.1755], ["N", 0.3333, 0.6667, 0.1755], ["N", 0.3333, 0.1667, 0.1755], ["N", 0.5, 0.5, 0.1755], ["N", 0.6667, 0.8333, 0.1755], ["N", 0.5, 0.0, 0.1755], ["N", 0.6667, 0.3333, 0.1755], ["N", 0.8333, 0.6667, 0.1755], ["N", 0.8333, 0.1667, 0.1755], ["Ga", 0.0, 0.5, 0.2163], ["Ga", 0.1667, 0.8333, 0.2163], ["Ga", 0.0, 0.0, 0.2163], ["Ga", 0.1667, 0.3333, 0.2163], ["Ga", 0.3333, 0.6667, 0.2163], ["Ga", 0.3333, 0.1667, 0.2163], ["Ga", 0.5, 0.5, 0.2163], ["Ga", 0.6667, 0.8333, 0.2163], ["Ga", 0.5, 0.0, 0.2163], ["Ga", 0.6667, 0.3333, 0.2163], ["Ga", 0.8333, 0.6667, 0.2163], ["Ga", 0.8333, 0.1667, 0.2163], ["N", 0.1667, 0.6667, 0.2296], ["N", 0.3333, 1.0, 0.2296], ["N", 0.1667, 0.1667, 0.2296], ["N", 0.3333, 0.5, 0.2296], ["N", 0.5, 0.8333, 0.2296], ["N", 0.5, 0.3333, 0.2296], ["N", 0.6667, 0.6667, 0.2296], ["N", 0.8333, 1.0, 0.2296], ["N", 0.6667, 0.1667, 0.2296], ["N", 0.8333, 0.5, 0.2296], ["N", 0.0, 0.8333, 0.2296], ["N", 1.0, 0.3333, 0.2296], ["H", 0.3333, 1.0, 0.2508], ["H", 0.1667, 0.1667, 0.2508], ["H", 0.3333, 0.5, 0.2508], ["H", 0.5, 0.8333, 0.2508], ["H", 0.6667, 0.6667, 0.2508], ["H", 0.6667, 0.1667, 0.2508], ["H", 0.8333, 0.5, 0.2508], ["H", 0.0, 0.8333, 0.2508], ["H", 1.0, 0.3333, 0.2508], ["N", 0.2171, 0.1707, 0.9346], ["O", 0.1224, 0.4457, 0.7616], ["B", 0.9936, 0.3833, 0.7737], ["B", 0.66, 0.3965, 0.6392], ["B", 0.4178, 0.5894, 0.7435], ["O", 0.6482, 0.0566, 0.6137], ["O", 0.5482, 0.2839, 0.7222], ["B", 0.2858, 0.2633, 0.7286], ["O", 0.6791, 0.1912, 0.843], ["B", 0.6625, 0.9702, 0.6333], ["B", 0.7434, 0.0318, 0.9501], ["O", 0.3111, 0.6083, 0.7341], ["B", 0.9368, 0.4614, 0.6427], ["O", 0.3553, 0.4763, 0.6347], ["B", 0.8105, 0.3991, 0.95], ["O", 0.6921, 0.4015, 0.9626], ["O", 0.5369, 0.2854, 0.8278], ["O", 0.8932, 0.8407, 0.8728], ["O", 0.9615, 0.8341, 0.7751], ["B", 0.2895, 0.7685, 0.9524], ["O", 0.4301, 0.4735, 0.6808], ["B", 0.3272, 0.1578, 0.9208], ["B", 0.3446, 0.3747, 0.7746], ["B", 0.2529, 0.8419, 0.6431], ["O", 0.835, 0.6962, 0.9639], ["O", 0.215, 0.7459, 0.9284], ["B", 0.1633, 0.4277, 0.8557], ["O", 0.0297, 0.9981, 0.8364], ["B", 0.2974, 0.4206, 0.6904], ["O", 0.0835, 0.4884, 0.8505], ["N", 0.9909, 0.0062, 0.6237], ["N", 0.1148, 0.2936, 0.9599], ["N", 0.3124, 0.6243, 0.9024], ["B", 0.9839, 0.0858, 0.6916], ["O", 0.725, 0.6577, 0.7051], ["O", 0.2662, 0.3634, 0.7162], ["O", 0.3427, 0.3428, 0.8019], ["B", 0.086, 0.4465, 0.686], ["O", 0.042, 0.1025, 0.7187], ["N", 0.3158, 0.4277, 0.9259], ["O", 0.0559, 0.1259, 0.668], ["B", 0.3122, 0.9307, 0.6904], ["O", 0.9309, 0.4474, 0.9638], ["B", 0.5616, 0.0505, 0.7048], ["B", 0.4491, 0.7121, 0.9141], ["O", 0.537, 0.6535, 0.7284], ["N", 0.4262, 0.038, 0.7066], ["B", 0.9348, 0.1283, 0.7765], ["O", 0.1598, 0.0096, 0.7948], ["O", 0.2154, 0.4003, 0.8324], ["B", 0.104, 0.9217, 0.7726], ["O", 0.4063, 0.3789, 0.8492], ["O", 0.7211, 0.0304, 0.658], ["B", 0.2145, 0.3917, 0.6446], ["N", 0.7932, 0.4273, 0.6495], ["O", 0.5212, 0.6578, 0.9272], ["B", 0.2185, 0.2974, 0.9398], ["B", 0.5128, 0.3498, 0.8493], ["B", 0.7155, 0.9973, 0.6857], ["N", 0.512, 0.4793, 0.9596], ["O", 0.0855, 0.4674, 0.7143], ["N", 0.3282, 0.8973, 0.9683], ["O", 0.9106, 0.7555, 0.8294], ["O", 0.8248, 0.2591, 0.8825], ["B", 0.6752, 0.7589, 0.6438], ["B", 0.051, 0.1349, 0.6391], ["O", 0.4255, 0.2504, 0.9036], ["O", 0.8261, 0.5257, 0.8154], ["B", 0.5508, 0.3671, 0.8986], ["O", 0.9276, 0.6991, 0.6797], ["N", 0.8387, 0.0266, 0.7002], ["B", 0.2676, 0.4761, 0.9025], ["O", 0.5863, 0.9447, 0.6985], ["B", 0.9486, 0.8668, 0.8467], ["B", 0.1734, 0.506, 0.7365], ["B", 0.895, 0.8659, 0.6335], ["N", 0.5329, 0.3047, 0.6532], ["B", 0.6659, 0.6687, 0.7294], ["B", 0.0398, 0.5592, 0.8671], ["B", 0.8915, 0.8111, 0.9477], ["O", 0.7774, 0.4211, 0.7027], ["O", 0.9253, 0.2454, 0.7794], ["N", 0.9527, 0.7758, 0.727], ["B", 0.4479, 0.5236, 0.9377], ["N", 0.1919, 0.4234, 0.673], ["O", 0.6506, 0.4447, 0.612], ["B", 0.3553, 0.0264, 0.954], ["B", 0.9018, 0.6301, 0.8336], ["B", 0.4259, 0.2219, 0.6381], ["B", 0.6153, 0.9758, 0.9044], ["B", 0.0845, 0.0361, 0.9343], ["B", 0.6079, 0.4469, 0.9474], ["O", 0.5055, 0.8527, 0.9114], ["B", 0.4256, 0.1631, 0.715], ["O", 0.7234, 0.0522, 0.9229], ["O", 0.9387, 0.4657, 0.781], ["N", 0.1664, 0.8546, 0.6986], ["O", 0.6798, 0.1802, 0.708], ["O", 0.8492, 0.7869, 0.9202], ["B", 0.7074, 0.1636, 0.8686], ["O", 0.5999, 0.3931, 0.8721], ["N", 0.9786, 0.4511, 0.671], ["B", 0.8558, 0.2848, 0.91], ["O", 0.2899, 0.8434, 0.6158], ["O", 0.8545, 0.1574, 0.9626], ["O", 0.419, 0.1482, 0.9691], ["O", 0.0163, 0.4957, 0.62], ["N", 0.1233, 0.2763, 0.6271], ["B", 0.8273, 0.428, 0.7984], ["O", 0.9694, 0.2837, 0.9212], ["O", 0.1762, 0.9195, 0.7494], ["B", 0.8825, 0.7685, 0.7525], ["O", 0.0541, 0.9903, 0.907], ["O", 0.8633, 0.0415, 0.7542], ["B", 0.8652, 0.7072, 0.7036], ["N", 0.6299, 0.8323, 0.6249], ["O", 0.0007, 0.0965, 0.7961], ["O", 0.3282, 0.0342, 0.9267], ["N", 0.9953, 0.9544, 0.9568], ["B", 0.6684, 0.2971, 0.7114], ["O", 0.6678, 0.918, 0.9651], ["O", 0.1138, 0.7743, 0.6497], ["O", 0.6179, 0.0332, 0.8793], ["O", 0.3074, 0.1713, 0.7134], ["B", 0.8416, 0.4302, 0.678], ["O", 0.3491, 0.9092, 0.6638], ["B", 0.0625, 0.0313, 0.8087], ["B", 0.0688, 0.7741, 0.6765], ["O", 0.1869, 0.3913, 0.8817], ["B", 0.1035, 0.8527, 0.7256], ["O", 0.326, 0.144, 0.6213], ["O", 0.716, 0.2959, 0.7993], ["O", 0.2934, 0.2632, 0.7568], ["O", 0.3158, 0.6706, 0.9629], ["B", 0.9849, 0.2558, 0.9481], ["B", 0.643, 0.2575, 0.8239], ["B", 0.4619, 0.5246, 0.6545], ["O", 0.9639, 0.6136, 0.8566], ["O", 0.0747, 0.5879, 0.8947], ["O", 0.8645, 0.7484, 0.619], ["O", 0.5952, 0.6187, 0.6478], ["B", 0.2011, 0.6539, 0.9078], ["O", 0.8049, 0.837, 0.656], ["O", 0.4067, 0.5103, 0.7663], ["B", 0.9323, 0.8728, 0.8997], ["B", 0.9033, 0.0529, 0.7276], ["B", 0.3223, 0.3743, 0.8278], ["O", 0.7805, 0.33, 0.9254], ["O", 0.7403, 0.7052, 0.7539], ["O", 0.6289, 0.4552, 0.9193]]}, "definitions": "The barrier for holes is the channel's valence edge less the insulator's, and that for electrons is the insulator's conduction edge less the channel's. By our own rule, the glass's valence edge passes over one filled level for every 20 anions, which in oxides usually puts it 0.2 to 0.7 eV under the highest, and with nitrogen can put it further. Its conduction edge passes over up to as many empty levels that are spread over fewer than ten atoms.", "run_times": ["r²SCAN and HSE06 on the channel's crystal (4 atoms): 11 s on 16 vCPUs (Intel Xeon).", "melt, quench and vibrations of the glass with PET-MAD, 6 runs (137 atoms): 1,628 to 3,449 s each on 4 vCPUs (AMD EPYC, Intel Xeon).", "r²SCAN relaxation of the glass in the DFT code, 6 runs (137 atoms): 357 to 791 s each on 16 vCPUs (AMD EPYC, Intel Xeon).", "levels of the glass in the DFT code, once with HSE06 and twice with dielectric-dependent PBE0, 6 runs (137 atoms): 206 to 301 s each on 16 vCPUs (AMD EPYC).", "melt and quench of the insulator on the channel with PET-MAD, 10 runs (318 atoms): 726 to 1,515 s each on 16 vCPUs (AMD EPYC, Intel Xeon).", "r²SCAN relaxation of the stack in the DFT code, 10 runs (408 atoms): 439 to 1,673 s each on 16 vCPUs (AMD EPYC, Intel Xeon)."]}